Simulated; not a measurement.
{"formula": "NaLiTi2O4", "space_group": "P1", "property": "refractive index and optical absorption", "method": {"name": "r²SCAN+U by independent particles, moved to HSE06's gap, without excitons, local fields, phonons or spin–orbit coupling", "program": "dft", "known_error": "We have no test on magnets, and in our tests on 54 other crystals with direct gaps over 1.2 eV, it missed the refractive index measured below the gap by 3% on average."}, "notes": ["In a magnet one shift for all transitions is crude, and those within an ion's own shell, which colour many such crystals, are missing.", "HSE06 can hold up moments and open a false gap in a compound that is really a metal, as many with one d electron or a mixed valence are.", "The onsets share the error of HSE06's gap. In our tests on seven magnetic oxides of Ti or V, HSE06's gap was 0.9 to 2.2 eV wider than the measured one.", "The remaining notes are on the crystal's structure and ground state.", "The crystal's structure is within 0.1 Å of space group P-1.", "r²SCAN+U can choose the wrong magnetic order, or give one to a crystal that really has none.", "A U can give moments to a compound with one d electron that really has none, as it does the metal SrVO₃, and VO₂, whose ions really pair.", "With a U, an order of the d orbitals can distort a crystal far more than it really does."], "caution": "Some of these results are doubtful; see the notes after them.", "structure": {"cell": {"a": 3.041, "b": 5.278, "c": 5.46, "alpha": 70.56, "beta": 88.66, "gamma": 89.86}, "sites": [["Na", "1a", 0, 0, 0], ["Li", "1a", 0.5154, 0.498, 0.0022], ["Ti", "1a", 0.0017, 0.5012, 0.5002], ["Ti", "1a", 0.4929, 0.0022, 0.4999], ["O", "1a", 0.028, 0.2374, 0.2825], ["O", "1a", 0.486, 0.7266, 0.2865], ["O", "1a", 0.5147, 0.2751, 0.7147], ["O", "1a", 0.9604, 0.7668, 0.7149]], "relaxed_in": "r²SCAN+U (U = 1.4 eV on Ti)", "starting_structure": "a calculated one, made by putting other elements into a structure from the Materials Project or the Crystallography Open Database and relaxing it with the learned potential PET-OMat"}, "values": {"refractive_index_at_long_wavelengths": 2.09, "electronic_permittivity": 4.37, "refractive_index_at_589_nm": 2.32, "refractive_index_at_589_nm_by_polarisation": {"perpendicular to the ab plane": 1.93, "at 26° from a": 2.3, "at 26° from b": 2.68}, "birefringence_at_long_wavelengths": 0.355, "birefringence_at_589_nm": 0.745, "abbe_number": null, "onset_of_direct_absorption_at_1_per_μm_eV": 2.42, "onset_above_band_gap_eV": 0.69, "onset_of_direct_absorption_at_10_per_μm_eV": 2.5, "direct_absorption_at_589_nm_per_μm": 0.13, "efficiency_of_an_ideal_solar_cell_0.5_μm_thick_by_direct_absorption_percent": 11.5}, "ground_state": {"method": "r²SCAN+U", "program": "dft", "energy_above_hull_meV_per_atom": 29, "magnetic_order": "antiferromagnetic"}, "notes_on_the_results": {"notes": ["Every transition is moved up by 0.77 eV, which makes the least direct gap 1.77 eV, as in HSE06. The band gap in HSE06 is 1.73 eV, and without phonons nothing is absorbed between the two.", "The transition across r²SCAN+U's least direct gap is forbidden or nearly so: its Kane energy 2|p|²/m is under 0.01 eV. No transition at that point up to 3.0 eV higher has a mean Kane energy of 1 eV.", "Direct absorption that is under 1 per μm, but can still matter in a thick piece, begins at the least direct gap of 1.77 eV.", "Some polarisation reaches 1 per μm at 2.36 eV, and at 2.53 eV all of them do, a spread of 0.16 eV. The first polarisation lies at 32° from b and the last nearly perpendicular to the ab plane, 89° apart.", "Up to 9 eV, the mean ε₂, smoothed by 0.1 eV, has peaks of 3.9 at 2.6 eV, 2.4 at 3.1 eV and 3.3 at 6.0 eV.", "Light of 589 nm lies above the direct gap, so the index there is the real part of a complex one, which we haven't tested and which can change fast with the wavelength. The mean index rises by 0.7980 from 656 to 486 nm, for an Abbe number of 1.7, which doesn't count, since the crystal absorbs at or near those wavelengths.", "Sunlight (AM1.5G) offers 21.6 mA/cm² above the band gap of 1.73 eV, of which a film 500 nm thick on a mirror, with no reflection at its front, absorbs 8.8. With only the radiative loss of a perfect absorber with that gap, a film's efficiency would be 11.5%.", "The remaining notes are on the crystal's structure and ground state.", "The crystal's relaxation began in space group P2/m with 8 atoms in the primitive cell, and didn't keep that symmetry."]}, "run_times": {"this_property": ["HSE06 single point with band energies (16 atoms, 48 k-points, bands at 4 k-points, spin-polarised): 84 s on 16 vCPUs (Intel Xeon).", "r²SCAN+U single point with independent-particle optics (16 atoms, 216 k-points, 121 bands, k·p interpolation between the k-points, spin-polarised): 2.8 min on 16 vCPUs (Intel Xeon).", "r²SCAN+U single point with independent-particle optics (16 atoms, 216 k-points, 1 k-point for the optics, 40 empty bands, spin-polarised): 1.8 min on 16 vCPUs (Intel Xeon).", "Together these used 96 vCPU-minutes."]}}